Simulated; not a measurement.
{"formula": "Ag3Au2Sn", "space_group": "Fddd", "property": "plasma frequency and Fermi velocity", "method": {"name": "r²SCAN", "program": "The DFT code and BoltzTraP2 26.3.1", "known_error": "In our tests on 28 metals, its plasma frequencies missed the measured ones by 13% in the median and were mostly too high, most of all in the magnets Fe and FeSn, at 1.7 and 2.6 times the measured."}, "notes": ["BoltzTraP2 interpolated the bands from 1151 irreducible k-points. The sums over the Fermi surface are at 300 K, without spin–orbit coupling. The plasma frequency is Drude's, unscreened. All electrons are taken to have one mean free path λ, which isn't calculated. Correlations that make electrons heavier are left out."], "values": {"plasma_frequency_eV": 6.22, "rms_fermi_velocity_1e5_m_per_s": 10.1, "resistivity_times_mean_free_path_1e-16_ohm_m2": 13.4, "lowest_plasma_frequency_eV": 5.87, "highest_plasma_frequency_eV": 6.44, "resistivity_times_mean_free_path_along_best_axis_1e-16_ohm_m2": 11.9, "resistivity_times_mean_free_path_along_worst_axis_1e-16_ohm_m2": 15.4}, "structure": {"origin_choice": 2, "cell": {"a": 5.979, "b": 8.12, "c": 18.079}, "sites": [["Ag", "8a", 0.125, 0.125, 0.125], ["Ag", "16g", 0.125, 0.125, 0.4589], ["Au", "16g", 0.125, 0.125, 0.292], ["Sn", "8b", 0.125, 0.125, 0.625]], "relaxed_in": "r²SCAN", "starting_structure": "a calculated one from the Alexandria database"}, "ground_state": {"method": "r²SCAN", "program": "dft", "energy_above_hull_meV_per_atom": 49, "magnetic_order": "none"}, "notes_on_the_results": {"notes": ["The plasma frequency is 6.44 eV along b, 6.32 along a and 5.87 along c, with a root mean square of 6.22. On their own k-mesh, these sums have 0.26 states per eV and atom at the Fermi level.", "The resistivity times λ is 11.9 × 10⁻¹⁶ Ω m² along b, 13.4 along a and 15.4 along c, with a harmonic mean of 13.4."]}, "run_times": {"this_property": ["r²SCAN single point with band energies, 8 runs (12 atoms, 189 k-points): from 10 s (bands at 70 k-points) to 41 s (bands at 576 k-points) on 16 vCPUs (AMD EPYC), summing to 3.8 min.", "BoltzTraP2, band interpolation and Boltzmann transport, 4 runs (12 atoms, 6 bands): from 15 s (175 irreducible k-points) to 20 s (433 irreducible k-points) on 4 vCPUs (AMD EPYC), summing to 68 s.", "Together these used 66 vCPU-minutes."]}}